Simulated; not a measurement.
{"formula": "ScAlO3", "space_group": "Pnma", "property": "point defect", "of": {"defect": "Cr on Sc's site"}, "method": {"name": "HSE06 supercell at one k-point, with the atoms held where r²SCAN left them after a search in PBEsol, and corrected for its size", "program": "VASP 6.6.1, with our DFT code for the band gap and the permittivities, and pydefect 0.10.1 for the correction", "known_error": "Twelve levels of V to Ni in five semiconductors, none an oxide or halide, lay 0.2 eV too near the valence band on average and up to 0.75."}, "notes": ["Charges from +3 to −3 were calculated, in a supercell of 80 atoms whose images lie 9.9 Å apart. There, at one mean-value k-point, away from Γ, VASP relaxed 43 defect structures with PBEsol, and then, with r²SCAN, the best at each charge that the defect held. A relaxation stops, often at its first step in the second functional, once it is predicted to gain under 4 meV more in the first or 8 meV in the second, and that gain is counted. One that runs out of steps may have up to 50 meV left. The size correction (after Kumagai and Oba) uses a static permittivity of 16 to 20 by axis.", "VASP then ran HSE06 on six of the defect's structures and on the perfect cell, with the atoms held. Those are the states that were stable in r²SCAN or might become so, and the hybrid hasn't tested any other charge. The valence-band top is the perfect cell's highest level, moved by r²SCAN's step from its k-point to the true top, and the gap of 6.6 eV is HSE06's by our DFT code.", "Only the nearest neighbours are listed, so longer bonds may be left out.", "The remaining notes are on the crystal's structure and ground state.", "The gap in r²SCAN is typically 20 to 30% too narrow, by our tests."], "caution": "Some of these results are doubtful; see the notes after them.", "structure": {"cell": {"a": 5.223, "b": 7.211, "c": 4.929}, "sites": [["Sc", "4c", 0.0695, 0.25, 0.4784], ["Al", "4a", 0, 0, 0], ["O", "4c", 0.4555, 0.25, 0.6208], ["O", "8d", 0.1947, 0.5617, 0.6915]], "relaxed_in": "r²SCAN", "starting_structure": "a measured one from the Crystallography Open Database"}, "values": {"host_band_gap_eV": 6.57, "stable_charges": [2, 1, 0, -1, -2], "transition_levels": [{"charges": "+2/+1", "above_valence_band_eV": 0.23, "below_conduction_band_eV": 6.34}, {"charges": "+1/0", "above_valence_band_eV": 1.11, "below_conduction_band_eV": 5.46}, {"charges": "0/-1", "above_valence_band_eV": 4.0, "below_conduction_band_eV": 2.57}, {"charges": "-1/-2", "above_valence_band_eV": 6.35, "below_conduction_band_eV": 0.22}]}, "ground_state": {"method": "r²SCAN", "program": "our DFT code", "energy_above_hull_meV_per_atom": 15, "magnetic_order": "none"}, "notes_on_the_results": {"notes": ["As the Fermi level rises through the gap, the defect's charge goes from +2 to +1, then 0, then −1, then −2. (+2/+1) lies 0.23 eV above the valence-band top and 6.34 eV below the conduction-band bottom. (+1/0) lies 1.11 eV above the valence-band top and 5.46 eV below the conduction-band bottom. (0/−1) lies 4.00 eV above the valence-band top and 2.57 eV below the conduction-band bottom. (−1/−2) lies 6.35 eV above the valence-band top and 0.22 eV below the conduction-band bottom.", "Counting from the valence-band top, the study from r²SCAN's energies, in the same gap, has (+3/+2) at 0.54 eV; (+2/+1) at 0.80 eV; (+1/0) at 1.60 eV; (0/−1) at 4.30 eV; (−1/−2) at 5.94 eV.", "At a charge of +2, with one unpaired electron and 75% of the atoms' spin on one Cr, it has 6 O at 1.83 to 2.03 Å, where Sc had 6 O at 2.06 to 2.31 Å. At a charge of +1, with two unpaired electrons and 87% of the atoms' spin on one Cr, it has 7 O at 1.97 to 2.32 Å, where Sc had 6 O at 2.06 to 2.31 Å. At a charge of 0, with three unpaired electrons and 96% of the atoms' spin on one Cr, it has 6 O at 1.95 to 2.23 Å, where Sc had 6 O at 2.06 to 2.31 Å (of which 1 O is now 2.83 Å away), and lies 0.4 Å off the site. At a charge of −1, with four unpaired electrons and 97% of the atoms' spin on one Cr, it has 6 O at 2.05 to 2.44 Å, where Sc had 7 O at 2.06 to 2.57 Å (of which 1 O is now 2.66 Å away). At a charge of −2, with five unpaired electrons and 93% of the atoms' spin on one Cr, it has 5 O at 2.11 to 2.57 Å, where Sc had 6 O at 2.06 to 2.31 Å (of which 1 O is now 2.61 Å away).", "At a charge of +3, HSE06 leaves a force of 1.1 eV/Å, net of any in the perfect cell, on an atom of a localised state that misses being stable by 0.05 eV, so that state might gain up to some tenths of an eV by relaxing.", "At a charge of +1 and −1 at least one starting structure didn't settle, or rearranged the whole cell, and is left out. Where Cr has a partly filled d or f shell, its levels are less sure, since its structures and spins are r²SCAN's, and a hybrid too can misplace such a shell. That near the valence-band top, and at so high a charge, (+2/+1) may not lie in the gap at all, given the error of the correction for the cell's size. That near the conduction-band bottom, and at so high a charge, (−1/−2) may not lie in the gap at all, given the error of the correction for the cell's size.", "In the study in r²SCAN, the last electron at a charge of −2 is bound hardly more deeply, if at all, than one that traps itself in the perfect crystal, which gains 0.58 eV with its self-interaction avoided. So it may belong or pass to the host, and that charge may not be stable. HSE06 often makes so wide a gap too narrow, by a few tenths of an eV or, in the widest, by over 2 eV, so levels may lie further from one edge or both than is given, and one just inside the true gap may be missed."]}, "run_times": {"this_property": ["Our DFT code, r²SCAN single point (20 atoms, 72 k-points): 7 s on 4 vCPUs (AMD EPYC).", "Our DFT code, HSE06 single point with band energies (20 atoms, 36 k-points, bands at 4 k-points): 47 s on 16 vCPUs (AMD EPYC).", "Our DFT code, r²SCAN single point with band energies (20 atoms, 96 k-points, bands at 4 k-points): 13 s on 4 vCPUs (AMD EPYC).", "Our DFT code, r²SCAN DFPT Γ-point phonons, permittivity and Born charges with their ground state (20 atoms, 72 k-points, further k-points of its own for the field's response): 28 s on 16 vCPUs (AMD EPYC).", "pydefect, finite-size charge corrections, 42 runs: 2 to 3 s each on 4 vCPUs, summing to 95 s.", "Its runs, timed or not, include those on the perfect crystal, and the semilocal search for the defect's structures."]}}